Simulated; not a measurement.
{"formula": "Y2Au3ZnAl4", "space_group": "P-4m2", "property": "Bader charges", "method": {"name": "r²SCAN, with Bader's analysis of the density", "program": "our DFT code", "known_error": "In our tests on over 100 crystals, our DFT code's and VASP's mean charges of an element differed by 0.01 e in the median, and by about 0.3 e at most, in perchlorates, where our DFT code's match a calculation with all the electrons."}, "notes": ["Sites are numbered by element in the order of the structure's list, and are given only where an element's atoms differ by 0.05 e or more.", "A Bader charge is not an oxidation state: in a salt it's usually smaller, and in an alloy it also counts how the atoms share the space.", "Our own script averages the atoms' charges, and gives any maximum of the density on a bond between two like atoms of a non-metal or metalloid to those atoms.", "Electrons between the atoms, as in an electride, count as an atom's unless the density has a maximum there.", "The values leave out spin–orbit coupling."], "structure": {"cell": {"a": 4.244, "c": 10.65}, "sites": [["Y", "2g", 0, 0.5, 0.246], ["Au", "1a", 0, 0, 0], ["Au", "2g", 0, 0.5, 0.6353], ["Zn", "1b", 0.5, 0.5, 0], ["Al", "1c", 0.5, 0.5, 0.5], ["Al", "1d", 0, 0, 0.5], ["Al", "2g", 0, 0.5, 0.8661]], "relaxed_in": "r²SCAN", "starting_structure": "a calculated one from the Alexandria database"}, "values": {"mean_charges_e": {"Y": 1.75, "Au": -2.95, "Zn": -0.78, "Al": 1.53}, "charges_of_unlike_sites_e": {"Au1": -2.34, "Au2": -3.26, "Al1": 1.73, "Al2": 1.72, "Al3": 1.34}, "mean_basin_volumes_Å3": {"Y": 16.5, "Au": 34.0, "Zn": 19.9, "Al": 9.2}}, "ground_state": {"method": "r²SCAN", "program": "our DFT code", "energy_above_hull_meV_per_atom": 0, "magnetic_order": "none"}, "run_times": {"this_property": ["Our DFT code, r²SCAN single point with Bader charges (10 atoms, 432 k-points): 44 s on 4 vCPUs (AMD EPYC)."]}}